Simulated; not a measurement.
{"formula": "Sr2SnS4", "space_group": "P2_1/c", "property": "effective masses", "method": {"name": "r²SCAN+rVV10 without spin–orbit coupling or phonons, as the bare bands' conductivity masses, averaged over each edge's carriers at 300 K", "program": "The DFT code and BoltzTraP2 26.3.1", "known_error": "We have no test on bands as narrow as its holes', whose masses depend strongly on the functional, and whose real carriers often hop as small polarons, while in our tests the electrons' masses of 12 semiconductors were 8% off HSE06's."}, "notes": ["A carrier's mass is the harmonic mean over directions.", "The distance to the next band is the least at one k-point, among the states within 0.1 eV of the edge.", "The remaining notes are on the crystal's structure and ground state.", "The gap in r²SCAN+rVV10 is typically 20 to 30% too narrow, by our tests."], "caution": "The crystal's structure or ground state is in some doubt; see the notes after the results.", "structure": {"cell": {"a": 8.367, "b": 8.15, "c": 11.458, "beta": 111.38}, "sites": [["Sr", "4e", 0.0462, 0.2184, 0.3621], ["Sr", "4e", 0.4518, 0.1362, 0.1781], ["Sn", "4e", 0.2938, 0.6863, 0.9815], ["S", "4e", 0.0694, 0.6192, 0.4198], ["S", "4e", 0.2349, 0.0227, 0.6075], ["S", "4e", 0.2723, 0.597, 0.7774], ["S", "4e", 0.4306, 0.1887, 0.9093]], "relaxed_in": "r²SCAN+rVV10", "starting_structure": "a guess, made by putting other elements into another crystal's structure, and relaxing or resizing it with learned potentials"}, "values": {"electron_mass_mₑ": 0.43, "electron_masses_by_direction_mₑ": {"at 10° from [101]": 0.34, "along b": 0.41, "at 9° from [10−1]": 0.64}, "electron_density_of_states_mass_mₑ": 0.42, "effective_density_of_conduction_states_at_300_K_per_cm3": 6.8e+18, "conduction_bottom_at": "Γ", "distance_to_the_next_conduction_band_eV": 0.28, "hole_mass_mₑ": 8.5, "hole_masses_by_direction_mₑ": {"at 6° from c": 5.5, "along b": 7.2, "at 6° from the normal to the bc plane": 30}, "hole_density_of_states_mass_mₑ": 8.9, "effective_density_of_valence_states_at_300_K_per_cm3": 6.7e+20, "valence_top_at": "Γ", "distance_to_the_next_valence_band_eV": 0.0}, "ground_state": {"method": "r²SCAN+rVV10", "program": "dft", "energy_above_hull_meV_per_atom": 46, "magnetic_order": "none"}, "notes_on_the_results": {"notes": ["The remaining notes are on the crystal's structure and ground state.", "Another structure of this formula, a measured one (COD 1536641) in space group Ama2, lies 26 meV per atom below the crystal."]}, "run_times": {"this_property": ["r²SCAN+rVV10 single point with band energies, 6 runs (28 atoms, 18 k-points): from 26 s (bands at 26 k-points) to 80 s (bands at 233 k-points) on 16 vCPUs, summing to 4.9 min.", "BoltzTraP2, band interpolation and Boltzmann transport (28 atoms, 8 bands, 481 irreducible k-points): 8 s on 4 vCPUs (AMD EPYC).", "Together these used 79 vCPU-minutes."]}}